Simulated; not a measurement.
{"formula": "Fr3(B12H12)I", "space_group": "R-3m", "property": "spin–orbit splittings at the band edges", "method": {"name": "r²SCAN with spin–orbit coupling", "program": "dft", "known_error": "In our tests on 11 semiconductors with no atom heavier than tellurium, r²SCAN's split-off energies were typically 5% under the measured ones (in Carrier and Wei, arXiv:cond-mat/0403409), while its gaps are usually too narrow, and its spin splittings have had only one test against measurement (Sakano et al., arXiv:1205.3005)."}, "notes": ["The bands, and so the gap, were made self-consistent with spin–orbit coupling, with no atom moved.", "The crystal has an inversion, which with time reversal keeps every level twofold, so no band's spins are split.", "Coordinates of k are in the reciprocal axes of the conventional cell.", "The remaining notes are on the crystal's structure and ground state.", "Nearly all the compounds of Fr from which the hull is built are copies of like elements' compounds, so a missing competing phase is likelier than usual.", "The gap in r²SCAN is typically 20 to 30% too narrow, by our tests.", "With spin–orbit coupling a gap in r²SCAN is usually too narrow, so it needn't be nearer the real one than the gap without."], "structure": {"cell": {"a": 10.9, "c": 12.188}, "sites": [["Fr", "9d", 0.5, 0, 0.5], ["B", "18h", 0.0543, 0.9457, 0.3897], ["B", "18h", 0.088, 0.912, 0.5261], ["H", "18h", 0.0933, 0.9067, 0.312], ["H", "18h", 0.1504, 0.8496, 0.5451], ["I", "3a", 0, 0, 0]], "relaxed_in": "r²SCAN", "starting_structure": "a guess, made by putting other elements into another crystal's structure, with its cell estimated from like compounds, by learned potentials and a fit to DFT's volumes"}, "values": {"r²SCAN_gap_without_the_coupling_eV": 4.75, "r²SCAN_gap_with_the_coupling_eV": 4.49, "valence_top_at": "Γ", "conduction_bottom_at": "Γ", "valence_spin_splitting_meV": 0, "valence_spin_splitting_coefficient_α_eV_Å": 0, "conduction_spin_splitting_meV": 0, "conduction_spin_splitting_coefficient_α_eV_Å": 0}, "ground_state": {"method": "r²SCAN", "program": "dft", "energy_above_hull_meV_per_atom": 0, "magnetic_order": "none"}, "notes_on_the_results": {"notes": ["Without the coupling, the valence edge at the zone-boundary point k = (0.5, 0, 0.5) has three levels within 601 meV. With it, the second pair of levels there lies 287 meV lower than the first, and the third 1.07 eV lower. The closest fit to one threefold level has a split-off energy of 751 meV. That doesn't count as a value, since levels so far apart may be unrelated, and fit by chance.", "Without the coupling, the conduction edge isn't a threefold level that lies clear of the other bands, so it gets no split-off energy."]}, "run_times": {"this_property": ["r²SCAN+SOC single point with band energies (28 atoms, 3×3×3 k-mesh, with a search for the band edges over many further k-points): 2.0 min on 16 vCPUs (AMD EPYC)."]}}